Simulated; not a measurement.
{"formula": "Ba5Al5Si", "space_group": "P-6m2", "property": "surface energy and work function", "of": {"face": "(1 0 -1 0)", "terminations": ["half a plane of Ba, with 2 Al at 0.81 Å beneath it as cut", "half a plane of Ba, with Al at 1.62 Å beneath it as cut"]}, "method": {"name": "r²SCAN on a slab", "program": "dft", "known_error": "In our r²SCAN tests, work functions were 0.2 eV too low on average and up to 0.7 (37 faces of 16 crystals), and five elements' mean surface energies within 21% of measurement; compounds' are untested."}, "notes": ["The surface stress is rough: in our test on one face of a metal, it went from 0.8 to 1.9 N/m with the mesh and the thickness.", "The cut leaves half of one plane on each side, and a face that ends in a whole plane can have very different values.", "The cut breaks 18.0 Ba–Al (3.46 to 3.73 Å), 10.5 Ba–Ba (3.72 to 4.39 Å), 6.0 Ba–Si (3.46 to 4.09 Å) and 3.0 Al–Al (2.80 Å) bonds per nm², for the two new faces together.", "The slab's two sides differ, so its energy and stress are their means, and any pair of numbers is in the order of the terminations.", "The slab is bare and stoichiometric. A learned potential (PET-OMat) chose its cut and starting positions, from which r²SCAN relaxed it, with its middle held. A reconstruction may have been missed, and no other thickness was tried."], "values": {"mean_surface_energy_J_per_m2": 0.65, "work_function_eV": [2.21, 2.09], "mean_tensile_surface_stress_averaged_over_directions_N_per_m": 0.5, "outer_atoms_move_out_from_slab_middle_A": [{"Ba": -0.18}, {"Ba": -0.46}]}, "structure": {"cell": {"a": 5.987, "c": 11.119}, "sites": [["Ba", "1a", 0, 0, 0], ["Ba", "2h", "1/3", "2/3", 0.3205], ["Ba", "2i", "2/3", "1/3", 0.1975], ["Al", "2g", 0, 0, 0.3231], ["Al", "3k", 0.8226, 0.1774, 0.5], ["Si", "1c", "1/3", "2/3", 0]], "relaxed_in": "r²SCAN", "starting_structure": "a calculated one from the Open Quantum Materials Database", "slab": {"atoms": 22, "thickness_A": 10.4, "surface_cell": {"a": 5.99, "b": 11.12, "gamma": 90.0}}}, "ground_state": {"method": "r²SCAN", "program": "dft", "energy_above_hull_meV_per_atom": 14, "magnetic_order": "none"}, "notes_on_the_results": {"notes": ["Another cut of this face gives 0.62 J/m², as the mean of its two sides."]}, "run_times": {"this_property": ["The learned potential PET-OMat, first guess at the structure, which DFT may not use (11 atoms): 7 s on 4 vCPUs (Intel Xeon).", "The learned potential PET-OMat, screening and relaxations of candidate slabs, 3 runs (at most 112 atoms): from 70 s (1 face) to 4.1 min (12 faces) on 16 vCPUs, summing to 6.5 min.", "r²SCAN relaxation in a fixed cell, 6 runs (cell with vacuum): from 12 s (11 atoms, 49 k-points, 5 steps) to 2.5 min (33 atoms, 21 k-points, 6 steps) on 16 vCPUs, summing to 7.3 min.", "r²SCAN single point, 2 runs (11 atoms): 28 s (600 k-points) and 54 s (100 k-points, cell with vacuum) on 4 vCPUs (Intel Xeon).", "r²SCAN single point, 8 runs: from 20 s (11 atoms, 650 k-points) to 80 s (33 atoms, 50 k-points, cell with vacuum) on 16 vCPUs, summing to 5.6 min.", "Together these used 5.3 vCPU-hours.", "These runs were for 6 cuts of its faces together."]}}